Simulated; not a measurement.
{"formula": "Cs3NaNp2O9", "space_group": "P-3m1", "property": "spin–orbit splittings at the band edges", "method": {"name": "r²SCAN with spin–orbit coupling", "program": "dft", "known_error": "In our tests on 11 semiconductors with no atom heavier than tellurium, r²SCAN's split-off energies were typically 5% under the measured ones (in Carrier and Wei, arXiv:cond-mat/0403409), while its gaps are usually too narrow, and its spin splittings have had only one test against measurement (Sakano et al., arXiv:1205.3005)."}, "notes": ["The bands, and so the gap, were made self-consistent with spin–orbit coupling, with no atom moved.", "The crystal has an inversion, which with time reversal keeps every level twofold, so no band's spins are split.", "The remaining notes are on the crystal's structure and ground state.", "Where empty 5f levels set the gap, that in r²SCAN can be far narrower than a hybrid functional's, and we haven't tested it against measurement.", "With spin–orbit coupling a gap in r²SCAN is usually too narrow, so it needn't be nearer the real one than the gap without."], "caution": "Some of these results are doubtful; see the notes after them.", "values": {"r²SCAN_gap_without_the_coupling_eV": 1.15, "r²SCAN_gap_with_the_coupling_eV": 0.62, "valence_top_at": "A", "conduction_bottom_at": "A", "valence_spin_splitting_meV": 0, "valence_spin_splitting_coefficient_α_eV_Å": 0, "conduction_spin_splitting_meV": 0, "conduction_spin_splitting_coefficient_α_eV_Å": 0}, "structure": {"cell": {"a": 6.277, "c": 7.759}, "sites": [["Cs", "1a", 0, 0, 0], ["Cs", "2d", "1/3", "2/3", 0.3513], ["Na", "1b", 0, 0, 0.5], ["Np", "2d", "1/3", "2/3", 0.8478], ["O", "3e", 0.5, 0, 0], ["O", "6i", 0.1888, 0.8112, 0.704]], "relaxed_in": "r²SCAN", "starting_structure": "a calculated one from the Alexandria database"}, "ground_state": {"method": "r²SCAN", "program": "dft", "energy_above_hull_meV_per_atom": 85, "magnetic_order": "none"}, "notes_on_the_results": {"notes": ["Without the coupling, the valence edge at A has three levels within 413 meV. With it, the second pair of levels there lies 234 meV lower than the first, and the third 800 meV lower. The closest fit to one threefold level has a split-off energy of 575 meV. That doesn't count as a value, since levels so far apart may be unrelated, and fit by chance.", "Without the coupling, the conduction edge isn't a threefold level that lies clear of the other bands, so it gets no split-off energy."]}, "run_times": {"this_property": ["r²SCAN+SOC single point with band energies (15 atoms, 36 k-points, with a search for the band edges over many further k-points): 1.7 min on 16 vCPUs (Intel Xeon)."]}}